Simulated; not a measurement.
{"formula": "Mn3TiS6", "space_group": "R3", "property": "lattice thermal conductivity", "of": {"temperature_K": 600}, "method": {"name": "the phonons' Boltzmann equation with three-phonon, four-phonon and isotope scattering but none by electrons or spins, and wave-like tunnelling between branches, on forces from r²SCAN", "program": "The DFT code, phono3py 4.13 and FourPhonon 1.3, with our own scripts for the force constants", "known_error": "In our test on six metals, against the lattice's part in published calculations that have the electrons' scattering, three came within 15% and three were about 2 to 4 times too high, and four carbides and nitrides that we checked for their high values were 4 to 9 times too high."}, "notes": ["The crystal is taken as perfectly ordered, and any mixing of its elements on one kind of site, as in a solid solution, would usually lower the conductivity, and greatly if their masses differ widely.", "The conductivity is a mean over directions, for the perfect lattice as it is at 0 K, whether or not that survives to this temperature.", "The force constants were fitted to the forces in 142 randomly displaced supercells, without the long-range forces of Born charges, which need a gap.", "The forces are those of the ferromagnetic state that was calculated, at 0 K. Heat that the spins carry is left out, and so is their scattering of phonons. That scattering would lower the lattice's part, above all where the spins are disordered.", "In r²SCAN the crystal has no gap, or one of under 0.1 eV. Heat that electrons carry, which is most of a good metal's, is left out, and so is their scattering of phonons. In our test, InAs, InSb and black phosphorus, whose calculated gaps are under 0.1 eV, came within 13% of their measured conductivities. Cu, TiC and θ-TaN came within 15% of the lattice's part in published calculations that have that scattering, but W was 4 times as high. Al was about 2 to 3.5 times as high as published even without it. TiN, HfN, TaC and NbC, which were checked for their high values, were 4 to 9 times as high as published lattice parts.", "The strongest bonds set the cubic forces' share, which says little of a loosely held atom.", "The carriers' medians are weighted by the heat that each mode carries, and that of the free path needn't be the product of the other two. These medians follow whichever modes still carry the heat, so more scattering can raise them.", "Branches are counted from the lowest at each wavevector.", "The phonons' mesh has 1,089 wavevectors, and a listed mode's share of the heat is that of all its equivalent wavevectors together. The modes nearest Γ also stand for the longer waves that the mesh misses, so their shares, and those of the lowest frequencies, depend on the mesh.", "Tunnelling between branches is in the conductivity, and is left out of the shares of the heat and of the medians.", "An element's sites are numbered in the order in which the structure lists them.", "The heat capacity and the diffusivity too are the vibrations' alone.", "The supercells' electrons are smeared by 0.2 eV, which weakens any anomaly that comes from the Fermi surface.", "Wavevectors q are in the reciprocal axes of the conventional cell.", "The remaining notes are on the crystal's structure and ground state.", "Without a U, r²SCAN can turn an insulating sulfide or selenide with moments into a metal, as r²SCAN did GaV₄S₈ in our tests, though most such metals had no gap in HSE06 either.", "r²SCAN can give a metal moments that are too large, or that the real one lacks, and can choose the wrong order."], "caution": "Some of these results are doubtful; see the notes after them.", "structure": {"cell": {"a": 6.145, "c": 16.817}, "sites": [["Mn", "3a", 0, 0, 0], ["Mn", "3a", 0, 0, 0.1911], ["Mn", "3a", 0, 0, 0.495], ["Ti", "3a", 0, 0, 0.6857], ["S", "9b", -0.007, 0.3097, 0.0898], ["S", "9b", 0.015, 0.697, 0.5919]], "relaxed_in": "r²SCAN", "starting_structure": "a calculated one from the Alexandria database"}, "values": {"conductivity_W_per_m_K": 1.7, "conductivity_by_axis_W_per_m_K": {"a": 1.6, "b": 1.6, "c": 2.0}, "isotopically_pure_conductivity_W_per_m_K": 1.7, "conductivity_in_100_nm_grains_W_per_m_K": 1.5, "conductivity_by_axis_within_one_100_nm_grain_W_per_m_K": {"a": 1.4, "b": 1.4, "c": 1.7}, "frequency_below_which_heat_is_carried_in_100_nm_grains_cm-1": {"50%": 68, "90%": 151}, "percent_of_heat_by_the_lowest_three_branches_in_100_nm_grains": 76, "lattice_thermal_diffusivity_mm2_per_s": 0.76, "isochoric_heat_capacity_MJ_per_m3_K": 2.21, "heat_carriers": {"median_free_path_nm": 9.2, "median_speed_km_per_s": 2.8, "median_lifetime_ps": 2.5, "percent_of_heat_capacity_that_carries_half_the_heat": 0.76}, "frequency_below_which_heat_is_carried_cm-1": {"50%": 58, "90%": 142}, "percent_of_heat_by_frequency_cm-1": {"0 to 20": 5, "20 to 40": 28, "40 to 60": 18, "60 to 80": 17, "80 to 100": 12, "100 to 120": 4, "120 to 140": 5, "140 to 160": 3, "160 to 180": 2, "180 to 200": 1, "over 200": 4}, "percent_of_heat_by_branch": {"1": 23, "2": 25, "3": 33, "4": 3, "5": 1, "6": 1, "7 to 30": 15}, "modes_that_carry_the_most_heat": [{"branch": 3, "at": "q = (1/11, 0, 0)", "equivalent_wavevectors": 6, "frequency_cm-1": 34, "speed_km_per_s": 5.9, "lifetime_ps": 14, "percent_of_heat": 8.2}, {"branch": 3, "at": "q = (0, 0, 1/3)", "equivalent_wavevectors": 2, "frequency_cm-1": 39, "speed_km_per_s": 5.8, "lifetime_ps": 21, "percent_of_heat": 5.3}, {"branch": 2, "at": "q = (0, 1/11, 1/3)", "equivalent_wavevectors": 6, "frequency_cm-1": 27, "speed_km_per_s": 3.0, "lifetime_ps": 20, "percent_of_heat": 3.0}, {"branch": 2, "at": "q = (1/11, 0, 0)", "equivalent_wavevectors": 6, "frequency_cm-1": 18, "speed_km_per_s": 3.1, "lifetime_ps": 18, "percent_of_heat": 2.9}, {"branch": 3, "at": "q = (1/11, 0, 1/3)", "equivalent_wavevectors": 6, "frequency_cm-1": 50, "speed_km_per_s": 5.6, "lifetime_ps": 5.0, "percent_of_heat": 2.6}, {"branch": 3, "at": "q = (1/11, 1/11, 0)", "equivalent_wavevectors": 6, "frequency_cm-1": 58, "speed_km_per_s": 5.6, "lifetime_ps": 4.8, "percent_of_heat": 2.1}, {"branch": 3, "at": "q = (0, 1/11, 1/3)", "equivalent_wavevectors": 6, "frequency_cm-1": 51, "speed_km_per_s": 5.6, "lifetime_ps": 3.4, "percent_of_heat": 1.8}, {"branch": 1, "at": "q = (1/11, 0, 0)", "equivalent_wavevectors": 6, "frequency_cm-1": 16, "speed_km_per_s": 2.9, "lifetime_ps": 12, "percent_of_heat": 1.6}], "heat_capacity_weighted_anharmonic_linewidth_percent_of_frequency": 6.6, "cubic_forces_at_classical_thermal_displacements_percent_of_harmonic": 30, "four_phonon_percent_of_heat_carrying_phonons_scattering": 10, "tunnelling_percent_of_conductivity": 29}, "ground_state": {"method": "r²SCAN", "program": "dft", "energy_above_hull_meV_per_atom": 61, "magnetic_order": "ferromagnetic", "kind_of_order_is_decided_in_this_method": false}, "notes_on_the_results": {"notes": ["The conductivity would be 8% higher without four-phonon scattering, and unchanged in the relaxation-time approximation.", "Our own correction for the longest sound waves, which phono3py's mesh samples poorly, gives 9% of the conductivity.", "The grains' walls are taken to scatter every phonon. The conductivity in grains includes 0.48 W/(m K) of tunnelling, which was calculated again with the walls' scattering added to the modes' widths. The values by axis within one grain include tunnelling.", "Tunnelling isn't calculated again for the mean values without four-phonon scattering and with one isotope of each element, but is held at 0.48 W/(m K).", "By the fitted force constants, the lowest optical mode at Γ is 108 cm⁻¹, with 65% of its kinetic energy on Mn (30% on Mn2 and 24% on Mn3), 25% on S (17% on S2) and 11% on Ti; and the lowest mode of the waves that double the cell, at q = (0, 1/2, 1), is 72 cm⁻¹, with 43% of its kinetic energy on Mn (20% on Mn2 and 13% on Mn3), 40% on S (21% on S1 and 18% on S2) and 17% on Ti. A mode can be low because its atoms are heavy, so these shares needn't show which atom is held most loosely.", "At 600 K its phonons are strongly damped. Heat then also shifts their frequencies, which is left out, and can change the value by a third or more.", "A separate calculation of its harmonic spectrum, by frozen waves, found no imaginary mode at its own wavevectors.", "The remaining notes are on the crystal's structure and ground state.", "The magnetic order is undecided, since the lowest states are too close to rank with confidence.", "The Mn and Ti ions lie on a symmetry axis and, by a rough count from the net moment, may have their d level partly filled, and no run started from a Jahn–Teller distortion that alternates from ion to ion. So r²SCAN could have missed a gap that needs such a distortion, or an order of the orbitals or charges."]}, "run_times": {"this_property": ["Drawing of randomly displaced supercells: 2 s on 4 vCPUs (Intel Xeon).", "r²SCAN single point, 146 runs (spin-polarised): from 17 s (30 atoms, 32 k-points) to 2.1 min (50 atoms, 72 k-points) on 16 vCPUs, summing to 87 min.", "phono3py and FourPhonon, phonon Boltzmann transport with three-phonon scattering and randomly sampled four-phonon processes, after a fit of force constants to given forces (10 atoms, 1,089 three-phonon q-points): 4.8 min on 16 vCPUs (AMD EPYC).", "Together these used 24 vCPU-hours."]}}